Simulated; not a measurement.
{"formula": "Mg3B7O13Cl", "space_group": "F-43c", "property": "lattice thermal conductivity", "of": {"temperature_K": 300}, "method": {"name": "harmonic phonons by finite displacements in r²SCAN", "program": "Our DFT code for the forces and phonopy 4.13 for the interpolation, with our own scripts for the force constants and sums", "known_error": "In our tests of r²SCAN, 11 of 136 crystals with a measured structure had an imaginary mode, and in 7 crystals whose lowest mode was at 20i to 73i cm⁻¹, VASP's lay within 9 cm⁻¹ of it."}, "notes": ["The remaining notes are on the crystal's structure and ground state.", "A real form can lie above another if it is made at high pressure or temperature. DFT can also misrank two forms, as r²SCAN puts rutile above anatase, and hcp Co above bcc.", "The gap in r²SCAN is typically 20 to 30% too narrow, by our tests."], "caution": "Some of these results are doubtful; see the notes after them.", "values": {"conductivity_W_per_m_K": null}, "structure": {"cell": {"a": 12.051}, "sites": [["Mg", "24c", 0, 0.25, 0.25], ["B", "24d", 0.25, 0, 0], ["B", "32e", 0.0804, 0.0804, 0.0804], ["O", "8a", 0, 0, 0], ["O", "96h", 0.0199, 0.098, 0.1808], ["Cl", "8b", 0.25, 0.25, 0.25]], "relaxed_in": "r²SCAN", "starting_structure": "a measured one from the Crystallography Open Database"}, "ground_state": {"method": "r²SCAN", "program": "our DFT code", "energy_above_hull_meV_per_atom": 8, "magnetic_order": "none"}, "notes_on_the_results": {"notes": ["No conductivity was calculated, since the Boltzmann equation needs every phonon to be real.", "There are imaginary modes at 3 of the 3 wavevectors that were calculated. The lowest calculated mode is 111i cm⁻¹ at Γ. It has 65% of its kinetic energy on Mg and 33% on Cl. So the crystal would distort at 0 K, unless zero-point motion prevents it. Heat can make such a structure stable, which harmonic phonons can't show.", "The remaining notes are on the crystal's structure and ground state.", "The crystal lies 8 meV per atom above another structure of this formula, one from the Materials Project in space group Pca2_1."]}, "run_times": {"this_property": ["Our DFT code, r²SCAN single point (48 atoms, 32 k-points): 24 s on 4 vCPUs (AMD EPYC).", "Our DFT code, r²SCAN single point, 58 runs: from 14 s (48 atoms, 32 k-points) to 63 s (96 atoms, 16 k-points) on 16 vCPUs (AMD EPYC), summing to 27 min.", "Our DFT code, r²SCAN DFPT permittivity and Born charges with their ground state (48 atoms, 3×3×3 k-mesh, further k-points of its own for the field's response): 17 s on 16 vCPUs (AMD EPYC).", "phonopy, phonon spectrum and thermal properties from given force constants (48 atoms): 9 s on 4 vCPUs (AMD EPYC).", "phonopy, phonon density of states from given force constants (48 atoms): 4 s on 4 vCPUs (AMD EPYC).", "Together these used 7.2 vCPU-hours."]}}